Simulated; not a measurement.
{"subject": "Diffusion of one Fe adatom on Mo(110)", "series": ["Adatoms on Mo(110), in which the adatom changes", "Fe adatoms on metals' bcc (110) faces, in which the substrate's metal changes"], "substrate": "The cell has Mo₆₄ and one adatom, in 10.89 × 10.89 Å at 109°, and is 22.2 Å high. It was cut from the bcc crystal (a = 3.143 Å in r²SCAN+rVV10), with close-packed rows along x, and its lowest 32 atoms are held. The clean slab was relaxed in each semilocal method, also from one random shake, which found nothing lower by over 0.02 eV. No other reconstruction was tried, whatever the real face does.", "method": {"r²SCAN+rVV10": "Plane-wave PAW in the DFT code, with a cutoff of 510 eV (the middle of a smooth one), 3 × 3 k-points centred on Γ, Gaussian smearing of 0.15 eV extrapolated to zero, and a dipole correction. Spin is collinear, with a free moment. Each site and saddle is converged to 0.03 eV/Å on DFT's own forces, and each saddle's DFT curvature along its path is negative or nearly zero, unless a doubt says otherwise. Forces had an SCF tolerance of 1e-6 eV an atom, which is looser than the default. Each energy had the default, and the program's search for lower electronic states.", "PBEsol": "Converged in the same way at its own lattice constant (-0.4%), with a cutoff of 420 eV. Its points began at r²SCAN+rVV10's, and it had no search of its own for other sites or paths.", "RPBE": "Converged in the same way at its own lattice constant (+1.0%), with a cutoff of 420 eV. Its points began at r²SCAN+rVV10's, and it had no search of its own for other sites or paths.", "search": "The learned potential PET-OMat-S v1.0.0, corrected to this case's 13 r²SCAN+rVV10 points, proposed the structures. From 6 unlike places it found 1 site and traced 2 paths between sites, and 2 exchanges with one surface atom, of which DFT followed the lowest if it came within about 0.6 eV of the hops. Every energy here is DFT's, but which sites a saddle joins, and the stability of each point in other directions, rest on that corrected potential. An exchange that DFT didn't follow can still end far below the adatom's lowest site.", "left_out": "The energies have no zero-point or thermal part, and no spin–orbit coupling. The cell is neutral, and the surface has no defects but those named."}, "known_errors": ["Against 87 measured barriers on flat faces, mostly of metals, r²SCAN+rVV10's median error is 26% (0.08 eV), more often too high than too low, which misses our mark of 20%. Between cases that share an adatom or a substrate and differ by over 0.1 eV, it has the right order in 169 of 186 pairs, with a mean error of 47% of the mean difference. The measurements have errors too, and those of different laboratories sometimes differ severalfold. On the 67 that all three have, the median errors are 25% in r²SCAN+rVV10, 26% in PBEsol and 19% in RPBE.", "Against 26 measured adsorption energies of metal atoms, nearly all on metals, r²SCAN+rVV10's median error is 26% (0.53 eV; always guessing the measured median gives 15%), and it binds too strongly in 21. That misses our mark of 10%.", "A harder search from other starts, begun on another potential, was made for 24 random cases of this sort. It changed none of 31 barriers by over 0.03 eV, and 2 more had a value in only one of the searches. Rearranged structures are only met by chance, and it met one over 0.1 eV below the usual search's lowest in 1 of those cases. In one its lowest site was 1.6 eV (20%) higher.", "In 15 random cases on flat metals, two more layers with a finer k-mesh and more vacuum changed barriers by a mean of 0.01 eV (2% of their mean size) and at most 0.03 eV, and adsorption energies by a mean of 0.04 eV (1% or less of their mean size) and at most 0.14 eV. In 1 case the larger cell gave no barrier. In one more the two cells' lowest sites were unlike structures, 2.8 eV apart.", "In 11 random cases on flat metals, a wider cell changed barriers by a mean of 0.01 eV (3% of their mean size) and at most 0.07 eV, and adsorption energies by a mean of 0.04 eV (1% of their mean size) and at most 0.11 eV. In one more the two cells' lowest sites were unlike structures, 1.1 eV apart."], "meanings": "An adsorption energy is from the clean slab and the free atom, and is negative where the atom binds. A barrier for hopping is the highest saddle on the lowest route that was found from the adatom's lowest site to a copy of it, less that site's energy. A structure counts as rearranged, and not as a site, if an atom of the slab has left its place, or if the adatom lies over 2 Å below where it would touch the slab from above (by covalent radii).", "energies_eV": {"barrier for hopping, in the easiest direction": {"r²SCAN+rVV10": 0.406, "PBEsol": 0.462, "RPBE": 0.394}, "adsorption energy": {"r²SCAN+rVV10": -4.219, "PBEsol": -4.885, "RPBE": -3.754}}, "agreement_between_methods": ["The barrier for hopping spans 0.068 eV among these 3 methods, or 16% of their mean size.", "The adsorption energy spans 1.131 eV among these 3 methods, or 26% of their mean size.", "They agree on the sign of each energy that more than one of them gives."], "rates_per_second": {"about": "At 25, 100, 250 and 400 °C, for crossing one copy of that saddle from the site that its barrier counts from, by transition-state theory with no tunnelling or recrossing. Every method takes r²SCAN+rVV10's prefactors, which treat the adatom alone, on a held slab, as a quantum harmonic oscillator. The prefactors haven't been checked against measurements, and an error of 0.1 eV in a barrier changes a rate 49-fold at 25 °C and 5.6-fold at 400 °C.", "hopping, in the easiest direction": {"prefactor": "1.8e12, 1.8e12, 1.8e12, 1.8e12 (from vibrations of 1.5, 4.3 and 6.0 THz at the site, and 3.7 and 5.8 THz across the saddle)", "r²SCAN+rVV10": "2.5e5, 6.0e6, 2.2e8, 1.7e9", "PBEsol": "2.8e4, 1.1e6, 6.5e7, 6.3e8", "RPBE": "4.0e5, 8.7e6, 2.9e8, 2.0e9", "fastest_over_slowest": "14, 8.3, 4.5, 3.2"}}, "routes_in_r²SCAN+rVV10": {"barrier for hopping, in the easiest direction": "Routes of this height span the whole plane. On the corrected potential one of them has 1 move, of 2.7 Å, and advances by (0.9, -2.6) Å."}, "sites_and_saddles_in_r²SCAN+rVV10": {"lowest site": {"place": "a long bridge (the lattice's own site)", "nearest_neighbours_A": "2 Mo at 2.44, 1 Mo at 2.81, 1 Mo at 2.82", "height_over_the_clean_slab's_outermost_atom_A": 1.84, "most_displaced_atom_of_the_slab": "Mo, by 0.08 Å", "adatom's_Bader_charge_e": -0.06, "adatom's_Hirshfeld_moment_muB": 3.01, "cell's_moment_muB": 2.33, "change_in_the_work_function_eV": -0.27, "atoms_around_the_adatom_A": "Fe 0.00 0.00 0.00; Mo 0.92 1.31 -1.84; Mo -0.93 -1.31 -1.84; Mo 1.79 -1.27 -1.77; Mo -1.79 1.27 -1.77; Mo 0.00 0.00 -3.98"}, "saddle of the hop": {"energy_over_the_lowest_site_eV": 0.406, "place": "a short bridge", "nearest_neighbours_A": "2 Mo at 2.42", "height_over_the_clean_slab's_outermost_atom_A": 1.93, "most_displaced_atom_of_the_slab": "Mo, by 0.08 Å", "adatom's_Bader_charge_e": 0.01, "adatom's_Hirshfeld_moment_muB": 3.13, "cell's_moment_muB": 2.55, "change_in_the_work_function_eV": -0.31, "adatom's_rough_share_of_the_motion_along_the_path": 0.97, "atoms_around_the_adatom_A": "Fe 0.00 0.00 0.00; Mo -0.48 1.35 -1.95; Mo 0.48 -1.35 -1.95; Mo -2.23 -1.25 -1.88; Mo 2.23 1.25 -1.88; Mo -3.17 1.29 -1.90; Mo 3.18 -1.29 -1.90"}}, "clean_surface": {"work_function_eV": {"r²SCAN+rVV10": 4.75, "PBEsol": 4.72, "RPBE": 4.43}, "top_layer's_d_band_centre_from_the_Fermi_level_eV": {"r²SCAN+rVV10": {"Mo": -0.22}}}, "free_atom": {"moment_muB": {"r²SCAN+rVV10": 4.0, "PBEsol": 4.0, "RPBE": 4.0}}, "run_times": ["r²SCAN+rVV10 relaxation of a bulk metal in the DFT code (1 atoms): 9 s on 8 vCPUs (AMD EPYC).", "r²SCAN+rVV10 relaxation of a clean slab (64 atoms): 388 s on 16 vCPUs (AMD EPYC).", "search for sites and paths on the learned potential PET-OMat-S v1.0.0 (65 atoms): 100 s on 8 vCPUs (AMD EPYC).", "r²SCAN+rVV10 single points that steer the search in the DFT code, 3 runs (65 atoms): 277 to 749 s each on 16 vCPUs (AMD EPYC, Intel Xeon).", "search for sites and paths on the learned potential PET-OMat-S v1.0.0, corrected to the DFT points so far, 3 runs (65 atoms): 80 to 197 s each on 8 vCPUs (AMD EPYC).", "r²SCAN+rVV10 points that settle a minimum, and its search for lower states, in the DFT code (65 atoms): 741 s on 16 vCPUs (AMD EPYC).", "r²SCAN+rVV10 points that settle a saddle, and its search for lower states, in the DFT code (65 atoms): 647 s on 16 vCPUs (AMD EPYC).", "r²SCAN+rVV10 single point of a clean slab, with the search for lower states, in the DFT code (64 atoms): 464 s on 16 vCPUs (AMD EPYC).", "r²SCAN+rVV10 states of a free atom in the DFT code (1 atoms): 74 s on 8 vCPUs (AMD EPYC).", "r²SCAN+rVV10 single points for the adatom's vibrations in the DFT code, 2 runs (65 atoms): 884 to 1,162 s each on 16 vCPUs (Intel Xeon, Intel Xeon 6975P-C).", "PBEsol relaxation of a bulk metal in the DFT code (1 atoms): 7 s on 8 vCPUs (AMD EPYC).", "PBEsol relaxation of a clean slab, 2 runs (64 atoms): 19 to 195 s each on 16 vCPUs (AMD EPYC).", "PBEsol single point of a clean slab, with the search for lower states, in the DFT code (64 atoms): 199 s on 16 vCPUs (AMD EPYC).", "PBEsol states of a free atom in the DFT code (1 atoms): 20 s on 8 vCPUs (AMD EPYC).", "PBEsol points that settle a minimum, and its search for lower states, in the DFT code (65 atoms): 363 s on 16 vCPUs (Intel Xeon).", "PBEsol points that settle a saddle, and its search for lower states, in the DFT code (65 atoms): 701 s on 16 vCPUs (Intel Xeon).", "RPBE relaxation of a bulk metal in the DFT code (1 atoms): 7 s on 8 vCPUs (AMD EPYC).", "RPBE relaxation of a clean slab, 2 runs (64 atoms): 21 to 323 s each on 16 vCPUs (AMD EPYC).", "RPBE single point of a clean slab, with the search for lower states, in the DFT code (64 atoms): 215 s on 16 vCPUs (AMD EPYC).", "RPBE states of a free atom in the DFT code (1 atoms): 76 s on 8 vCPUs (AMD EPYC).", "RPBE points that settle a minimum, and its search for lower states, in the DFT code (65 atoms): 569 s on 16 vCPUs (Intel Xeon 6975P-C).", "RPBE points that settle a saddle, and its search for lower states, in the DFT code (65 atoms): 428 s on 16 vCPUs (AMD EPYC)."]}